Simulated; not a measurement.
{"formula": "KAuS", "space_group": "Cmcm", "property": "large polarons", "method": {"name": "r²SCAN+rVV10, by Fröhlich's model and Feynman's solution of it, from the band masses, the Born charges and the vibrations at Γ, with the response to a field in r²SCAN", "program": "dft", "known_error": "In our tests on six simple semiconductors and halides, the electrons' coupling lay within 20% of the value that follows from measurements in five (listed by Devreese, arXiv:cond-mat/0004497) and was half of it in CuCl (whose measured phonon we took from memory), and holes, edges of d or f bands and compounds of Pb, Bi or Po weren't tested."}, "notes": ["Spin–orbit coupling is left out. Where an edge is made of the levels of Au, other than s levels, it can change that carrier's mass severalfold, and the other values change with the mass.", "Masses are in electron masses, at the polar phonons' energy from each band edge, and α is the Fröhlich coupling. The model leaves out short-range forces, which can trap a carrier whatever its α.", "Here k is in the reciprocal vectors of the cell that is given.", "The remaining notes are on the crystal's structure and ground state.", "The gap in r²SCAN+rVV10 is typically 20 to 30% too narrow, by our tests.", "With spin–orbit coupling a gap in r²SCAN+rVV10 is usually too narrow, so it needn't be nearer the real one than the gap without."], "caution": "The crystal's structure or ground state is in some doubt; see the notes after the results.", "structure": {"cell": {"a": 6.237, "b": 7.841, "c": 6.446}, "sites": [["K", "4c", 0, 0.3723, 0.25], ["Au", "4a", 0, 0, 0], ["S", "4c", 0, 0.7872, 0.25]], "relaxed_in": "r²SCAN+rVV10", "starting_structure": "a measured one from the Crystallography Open Database"}, "values": {"electron_frohlich_coupling": 1.86, "electron_polaron_binding_meV": 34, "electron_polaron_mass_m_e": 0.65, "hole_frohlich_coupling": 2.68, "hole_polaron_binding_meV": 50, "hole_polaron_mass_m_e": 1.7, "mean_longitudinal_polar_phonon_meV": 18}, "ground_state": {"method": "r²SCAN+rVV10", "program": "dft", "energy_above_hull_meV_per_atom": 0, "magnetic_order": "none"}, "notes_on_the_results": {"notes": ["ε∞ is 4.55 and ε₀ is 8.21, and 1/ε∞ − 1/ε₀, as a mean over directions, is 0.0951. The longitudinal polar modes that screen most lie between 8 and 42 meV. One mean stands for them only roughly.", "Electrons, at a point near k = (0, 0.1, 0): the conductivity mass is 0.43, and α uses ⟨√m⟩² = 0.47. Summed over the polar modes, α is 1.86, and with a mean phonon of 18 meV the length √(ħ/2mω) is 21.1 Å. The polaron is bound by 34.3 meV, and its mass is 0.65. With the band's anisotropy, the coupling is taken to add to the polaron's mass as α = 2.18 would in a round band. By direction and band, the masses run from about 0.23 to 0.81 or more, so one mass stands for them only roughly.", "Holes, at the zone-boundary point k = (0, 1, 0): the conductivity mass is 0.88, and α uses ⟨√m⟩² = 0.99. Summed over the polar modes, α is 2.68, and with a mean phonon of 18 meV the length √(ħ/2mω) is 14.6 Å. The polaron is bound by 50.2 meV, and its mass is 1.7. With the band's anisotropy, the coupling is taken to add to the polaron's mass as α = 3.20 would in a round band. By direction and band, the masses run from about 0.48 to 2.3 or more, so one mass stands for them only roughly. Another valley at the zone-boundary point k = (0.5, 0.5, 0), 0.12 eV further from the gap, is left out.", "The remaining notes are on the crystal's structure and ground state.", "Only estimates put some other structures of this formula higher, so one may still be lower. They rest partly on a stored DFT result in the DFT code's r²SCAN, shifted by a fit to the scale of the DFT code's r²SCAN+rVV10, and partly on a structure that a learned potential relaxed, and DFT didn't."]}, "run_times": {"this_property": ["r²SCAN+rVV10 finite-difference Γ-point phonons with their ground state (6 atoms, 108 k-points): 25 s on 16 vCPUs (AMD EPYC).", "r²SCAN DFPT permittivity and Born charges with their ground state (6 atoms, 108 k-points, further k-points of its own for the field's response): 11 s on 16 vCPUs (AMD EPYC).", "r²SCAN+rVV10 single point with band energies, 5 runs (6 atoms, 60 k-points): from 5 s (bands at 5 k-points) to 18 s (bands at 56 k-points) on 4 vCPUs (AMD EPYC), summing to 51 s.", "Together these used 13 vCPU-minutes."]}}